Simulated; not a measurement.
{"formula": "Mg3Pd2Pt", "space_group": "P-3m1", "property": "electric field gradients and quadrupole couplings", "method": {"name": "r²SCAN", "program": "dft", "known_error": "In our tests on 74 crystals, 83 quadrupole couplings of various elements lay typically 10% from the measured ones, and within 25% four times in five, though small ones can be far off."}, "notes": ["Spin–orbit coupling is left out, which can move the gradients at and beside Pt. In our tests it moved some heavy elements' by next to nothing, and Bi's in Bi₂Se₃ by over half."], "caution": "Some of these results are doubtful; see the notes after them.", "values": {"sites": null}, "structure": {"cell": {"a": 4.451, "c": 10.896}, "sites": [["Mg", "2c", 0, 0, 0.2487], ["Mg", "2d", "1/3", "2/3", 0.0832], ["Mg", "2d", "1/3", "2/3", 0.5844], ["Pd", "1a", 0, 0, 0], ["Pd", "1b", 0, 0, 0.5], ["Pd", "2d", "1/3", "2/3", 0.3341], ["Pt", "2d", "1/3", "2/3", 0.833]], "relaxed_in": "r²SCAN", "starting_structure": "a calculated one from the Alexandria database"}, "ground_state": {"method": "r²SCAN", "program": "dft", "energy_above_hull_meV_per_atom": 3, "magnetic_order": "none"}, "notes_on_the_results": {"notes": ["The gradients are for atoms at rest. Vzz is the tensor's principal value of largest size, in 10²¹ V/m², and η its asymmetry. A site's number counts its element's sites in the structure's order. None is given as a value, since a gradient at Pt didn't settle.", "The gradient at Pt didn't settle, since its Vzz of about +0.10 changes by 0.21 on a coarser mesh of k-points.", "Vzz at other sites: Mg1 +0.29, Mg2 +0.02, Mg3 −0.32, Pd1 +0.21, Pd2 +0.07, Pd3 −0.05. Vzz at Pd2 is unsure, since it changes much with the k-points.", "At another element's site that isn't called unsure, a coarser mesh of k-points may change the gradient by up to a quarter, or by 0.04 × 10²¹ V/m² where it is small."]}, "run_times": {"this_property": ["r²SCAN single point with electric field gradients (12 atoms, 1,125 k-points, 800 eV cutoff): 23 s on 16 vCPUs (AMD EPYC).", "r²SCAN single point with electric field gradients (12 atoms, 605 k-points, 800 eV cutoff): 57 s on 4 vCPUs (AMD EPYC).", "Together these used 9.9 vCPU-minutes."]}}